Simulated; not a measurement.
{"formula": "BaInTeO6", "space_group": "P312", "property": "magnetocrystalline anisotropy and orbital moments", "method": {"name": "r²SCAN with spin–orbit coupling, by second variation with a local stand-in for r²SCAN's exchange–correlation kernel in the spins' response", "program": "dft", "known_error": "On 20 ferromagnetic metals in our tests, given their measured structures and orders, it had the measured easy direction for 15 and the anisotropy constant within a factor of two for 10, but another order can reverse its sign."}, "notes": ["These values belong to the calculated collinear order, which may well not be the real one, and another order would have others.", "The finest k-mesh has 2,744 points, with 89 empty bands and a smearing of 0.1 eV.", "The remaining notes are on the crystal's structure and ground state.", "Without a U, r²SCAN can turn an insulating oxide or halide with moments into a metal.", "r²SCAN can give a metal moments that are too large, or that the real one lacks, and can choose the wrong order."], "caution": "The crystal's structure or ground state is in some doubt; see the notes after the results.", "values": {"anisotropy_constant_MJ_per_m3": null}, "structure": {"cell": {"a": 5.476, "c": 5.652}, "sites": [["Ba", "1a", 0, 0, 0], ["In", "1d", "1/3", "2/3", 0.5], ["Te", "1f", "2/3", "1/3", 0.5], ["O", "6l", 0.3977, 0.0303, 0.6971]], "relaxed_in": "r²SCAN", "starting_structure": "a calculated one from the Alexandria database"}, "ground_state": {"method": "r²SCAN", "program": "dft", "energy_above_hull_meV_per_atom": 121, "magnetic_order": "ferromagnetic", "kind_of_order_is_decided_in_this_method": false}, "notes_on_the_results": {"notes": ["None of the figures below is given as a value, since it is an oxide or a halide that comes out as a metal, which is often false and then spoils the anisotropy.", "Spin–orbit coupling is added to the collinear state by second variation. In r²SCAN the spin moments within atomic spheres are O 0.16 μB. The net spin moment gives μ₀M = 0.08 T.", "The spins come out lying in the plane at right angles to c. Along c they cost 0.0028 meV per magnetic atom more, so K = −0.0182 MJ/m³, to within about 0.0079 from the k-points and their smearing.", "Orbital moments within atomic spheres are all under 0.002 μB.", "The remaining notes are on the crystal's structure and ground state.", "The magnetic order is undecided, since a rougher run with opposed spins, which are slight within the atomic spheres, ended near or below parallel spins and wasn't followed up."]}, "run_times": {"this_property": ["r²SCAN single point with force-theorem magnetic anisotropy, 2 runs (9 atoms, 7×7×7 k-mesh, spin-polarised): 21 s and 72 s (14×14×14 k-mesh for the non-self-consistent bands) on 16 vCPUs (AMD EPYC).", "pymatgen, Ewald sums of magnetic dipoles: 2 s on 4 vCPUs (Intel Xeon).", "Together these used 25 vCPU-minutes."]}}